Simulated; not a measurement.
{"material": "amorphous SiO₂/largely crystalline HfO₂ with an oxide layer of 75% P and 25% Ga", "family": "dipole layers between amorphous silica and largely crystalline hafnia", "design": {"dopant": "P", "codopant": "Ga", "share": 25}, "added_cations_1e14_per_cm2": {"Ga": 1.81, "P": 5.44}, "method": "Learned potentials made this structure. NEP89 quenched the two films, and PET-MAD relaxed them, and then, with every mass set to 25 u, melted the middle of the stack at 5000 K, held it at 3200 K for 4.5 ps, cooled it to 1400 K in 9 ps and then to 100 K, and relaxed it. r²SCAN at 500 eV (PAW, Γ point, dipole correction) then relaxed it for up to 12 steps, towards 0.12 eV/Å. Atoms tagged 0 stayed where the potentials put them, and those tagged 2 moved as one body. The undoped stacks' and crystalline oxides' values were calculated beforehand in the DFT code, with the same PAW files. A threshold shift is the vacuum step of a blank, which is the same stack with a layer of HfO₂, less this stack's. In trials with P alone, no chain of bonds joined the silica to the hafnia in 3 of 16 cells. The shift of such a cell is that of two separate faces with the oxide between them, and not of a bonded gate stack.", "check_against_measurements": "This method missed its check: for six elements, differences between mean shifts were 0.32 V off, where 0.25 was allowed and predicting no change gives 0.44. That supports a large change's direction, and not its size. The other quantities are unchecked. No measured shift was compared for Ga. No measured shift was compared for P.", "limits": "There is no silicon channel, gate metal or fixed charge, and the layer was put at the interface by hand. The potentials have no explicit long-range electrostatics. PET-MAD's energies favour large dipoles more than r²SCAN's do, so it probably exaggerates differences between layers. The slab's free faces can set its gap. The melt's height is fixed by an assumed volume for each oxide, which the added thickness mostly repeats.", "note": "This is one small glass. Its step scatters from glass to glass by 0.6 to 1.2 V, depending on the layer, so only the mean of many is a prediction. A state's shares are as the DFT code divides it among the atoms, and another division would give other shares.", "zero_of_the_shifts": "The blank only adds HfO₂ to HfO₂, which should shift nothing, yet its vacuum step lies 0.26 ± 0.05 V from that of the stack with no layer, for an unknown cause. So the zero of these shifts is unsure by about that much, and those from the blank were mostly more negative than the measured ones.", "threshold_shift_of_all_cells_V": {"mean": -0.287, "standard_error": 0.1, "cells": 124, "mean_from_the_stack_with_no_layer": -0.021}, "r2SCAN": {"vacuum_step_hafnia_less_silica_eV": -2.182, "slab_gap_eV": 3.849, "highest_filled_state_shares": {"O": 0.95, "Si": 0.0, "Hf": 0.03, "P": 0.01, "Ga": 0.01}, "lowest_empty_state_shares": {"O": 0.38, "Si": 0.0, "Hf": 0.61, "P": 0.0, "Ga": 0.0}, "threshold_shift_V": 0.892, "largest_force_left_eV_per_angstrom": 0.073, "dopants": {"Ga": {"effective_coordination_number": 3.88, "oxygen_bond_angstrom": 1.85, "share_of_its_oxygens_on_Si": 0.12, "share_of_its_oxygens_on_Hf": 0.75}, "P": {"effective_coordination_number": 3.87, "oxygen_bond_angstrom": 1.531, "share_of_its_oxygens_on_Si": 0.05, "share_of_its_oxygens_on_Hf": 0.71}}, "Si_O_Si_bridges": 47, "oxygens_on_one_Si": 2, "O_O_bonds": 0}, "structure_from_the_learned_potentials": {"cell_angstrom": [10.5, 10.5, 30.0], "elements": "O Si O Si O O O Si Si Si Si O O O O O O O Si O O O O O O O O Si Si O O O Si Si Si Si O O O O O Si O Si Si O O Si O O O Si Si Si O O Si O O O O O O O O O O Si Si O O Si O O O Hf Hf O O O O Hf Hf O O Hf O O O Hf Hf O Hf O O O O O O Hf Hf Hf O Hf Hf O O O O O O O O O Hf Hf Hf O O O O Hf Hf O O O Hf O O Hf O Hf Hf O Hf O O O O Hf O O O O P O O O P O O O P O O Ga O O O O O P O O Ga O P P O O", "tags": "00011100100010000111001100100010110000110000111000011111110011111011111012211122112222122111112111222211121111111112222122222211112121212212222211111111111111111111111111", "positions_angstrom": [[5.39, 8.342, 5.832], [2.246, 3.444, 5.916], [2.34, 6.485, 7.9], [3.586, 8.925, 10.99], [9.045, 5.258, 10.653], [6.571, 9.105, 12.432], [1.194, 2.421, 5.198], [0.856, 8.887, 6.414], [7.695, 4.577, 10.078], [4.861, 2.137, 6.53], [2.404, 6.354, 6.271], [0.125, 1.775, 7.523], [9.755, 9.341, 10.421], [1.341, 10.381, 5.977], [5.27, 7.155, 8.148], [6.27, 3.005, 6.542], [5.158, 4.375, 8.391], [3.069, 3.882, 9.737], [2.012, 1.198, 11.095], [5.74, 6.552, 12.856], [3.773, 2.955, 5.623], [7.704, 4.504, 8.426], [8.804, 10.428, 12.631], [3.832, 5.025, 11.9], [3.962, 6.274, 5.902], [1.108, 8.76, 8.012], [2.478, 8.046, 10.166], [6.443, 4.4, 7.395], [5.823, 9.786, 6.446], [7.312, 9.922, 5.857], [7.473, 0.047, 10.369], [1.628, 7.661, 5.676], [5.454, 5.216, 12.016], [6.319, 2.641, 11.59], [0.986, 2.712, 8.504], [5.941, 8.342, 9.003], [6.418, 5.698, 6.403], [5.719, 9.681, 8.074], [3.116, 10.486, 11.012], [0.341, 8.758, 12.897], [4.353, 1.982, 8.082], [0.433, 1.247, 6.02], [5.031, 0.62, 5.972], [8.786, 10.09, 6.41], [10.178, 9.874, 11.945], [5.019, 8.62, 10.286], [3.985, 8.496, 12.549], [1.553, 7.498, 8.914], [9.752, 8.802, 6.147], [9.444, 0.815, 5.558], [1.853, 4.984, 5.581], [2.658, 4.072, 11.296], [0.091, 5.156, 10.187], [5.489, 8.121, 13.094], [0.686, 0.634, 11.806], [2.531, 2.546, 11.887], [7.326, 10.453, 11.986], [5.133, 2.554, 10.482], [0.121, 3.906, 9.151], [8.699, 10.322, 8.025], [7.546, 8.223, 9.265], [6.36, 5.372, 10.643], [3.259, 2.805, 18.437], [0.368, 6.607, 9.531], [1.598, 1.678, 9.599], [2.088, 3.343, 7.515], [1.217, 4.835, 11.33], [8.445, 9.604, 9.469], [4.41, 3.18, 9.171], [7.632, 3.082, 10.732], [6.496, 1.27, 12.412], [5.295, 6.881, 6.546], [1.997, 5.979, 19.969], [7.711, 0.584, 24.798], [7.382, 9.334, 22.984], [7.209, 5.87, 20.605], [9.61, 9.059, 20.728], [2.878, 9.71, 18.818], [10.151, 0.589, 24.747], [4.854, 9.341, 22.788], [3.448, 3.994, 21.134], [2.567, 10.43, 16.517], [1.02, 4.084, 23.273], [2.46, 4.083, 24.799], [4.901, 7.589, 24.746], [8.856, 5.835, 24.373], [8.851, 7.098, 20.851], [7.71, 4.084, 24.802], [2.133, 2.334, 22.985], [7.293, 0.543, 19.307], [1.906, 8.047, 19.257], [6.252, 4.149, 21.159], [10.205, 2.016, 20.737], [5.651, 9.728, 19.096], [2.461, 0.584, 24.799], [2.406, 10.369, 14.619], [8.357, 0.481, 17.533], [0.505, 3.958, 21.21], [7.383, 2.336, 22.986], [3.605, 5.834, 24.374], [3.606, 9.333, 24.373], [6.27, 4.086, 23.274], [1.622, 1.83, 16.812], [3.814, 5.885, 20.792], [9.356, 9.367, 17.288], [2.133, 9.334, 22.985], [7.137, 6.408, 18.692], [0.097, 9.042, 18.943], [3.429, 7.976, 20.678], [6.083, 7.466, 21.016], [8.738, 0.456, 20.728], [4.755, 5.649, 19.101], [8.804, 4.656, 19.857], [6.026, 0.752, 21.091], [4.656, 2.531, 20.762], [1.019, 0.585, 23.274], [8.856, 2.335, 24.375], [10.151, 4.09, 24.743], [10.105, 2.342, 22.789], [0.746, 7.766, 21.116], [7.711, 7.584, 24.799], [1.02, 7.585, 23.271], [8.856, 9.334, 24.374], [2.46, 7.583, 24.797], [10.104, 9.344, 22.787], [10.104, 5.843, 22.788], [0.063, 5.796, 20.584], [8.066, 8.416, 16.005], [0.565, 9.517, 16.228], [5.672, 5.508, 17.337], [2.133, 5.833, 22.985], [4.254, 9.831, 20.539], [6.27, 7.585, 23.273], [8.099, 9.057, 19.16], [6.27, 0.584, 23.273], [10.46, 5.66, 15.955], [7.383, 5.834, 22.987], [10.152, 7.59, 24.744], [3.408, 1.046, 20.773], [3.606, 2.334, 24.375], [4.855, 2.34, 22.791], [4.9, 4.089, 24.746], [4.901, 0.586, 24.745], [4.854, 5.843, 22.789], [4.592, 2.373, 17.581], [10.415, 6.067, 18.485], [8.507, 2.388, 19.3], [5.535, 2.051, 18.773], [2.998, 7.314, 16.208], [3.609, 8.71, 16.359], [2.125, 7.134, 17.474], [6.863, 6.188, 15.724], [0.112, 5.138, 17.293], [4.28, 1.15, 16.772], [0.715, 0.455, 21.192], [1.3, 8.93, 14.412], [4.037, 6.189, 16.208], [5.982, 3.82, 12.667], [5.86, 8.312, 14.705], [4.958, 3.597, 16.796], [1.484, 4.277, 17.519], [8.442, 3.765, 18.636], [7.146, 4.036, 17.969], [9.588, 3.891, 17.584], [6.495, 8.11, 18.975], [5.897, 7.879, 17.152], [6.717, 7.7, 15.852], [1.735, 2.786, 17.953], [2.143, 7.329, 14.926], [0.879, 2.397, 19.11]]}, "structure_after_r2SCAN": {"cell_angstrom": [10.5, 10.5, 30.0], "elements": "O Si O Si O O O Si Si Si Si O O O O O O O Si O O O O O O O O Si Si O O O Si Si Si Si O O O O O Si O Si Si O O Si O O O Si Si Si O O Si O O O O O O O O O O Si Si O O Si O O O Hf Hf O O O O Hf Hf O O Hf O O O Hf Hf O Hf O O O O O O Hf Hf Hf O Hf Hf O O O O O O O O O Hf Hf Hf O O O O Hf Hf O O O Hf O O Hf O Hf Hf O Hf O O O O Hf O O O O P O O O P O O O P O O Ga O O O O O P O O Ga O P P O O", "tags": "00011100100010000111001100100010110000110000111000011111110011111011111012211122112222122111112111222211121111111112222122222211112121212212222211111111111111111111111111", "positions_angstrom": [[5.39, 8.342, 5.832], [2.246, 3.444, 5.916], [2.34, 6.485, 7.9], [3.563, 8.96, 10.936], [9.041, 5.258, 10.652], [6.504, 9.163, 12.542], [1.194, 2.421, 5.198], [0.856, 8.887, 6.414], [7.693, 4.585, 10.072], [4.861, 2.137, 6.53], [2.404, 6.354, 6.271], [0.125, 1.775, 7.523], [9.706, 9.403, 10.368], [1.341, 10.381, 5.977], [5.27, 7.155, 8.148], [6.27, 3.005, 6.542], [5.158, 4.375, 8.391], [3.05, 3.875, 9.728], [1.995, 1.193, 11.09], [5.697, 6.612, 12.787], [3.773, 2.955, 5.623], [7.704, 4.504, 8.426], [8.743, 10.545, 12.566], [3.823, 5.025, 11.88], [3.962, 6.274, 5.902], [1.108, 8.76, 8.012], [2.463, 8.062, 10.149], [6.443, 4.4, 7.395], [5.823, 9.786, 6.446], [7.312, 9.922, 5.857], [7.365, 0.015, 10.36], [1.628, 7.661, 5.676], [5.44, 5.248, 11.983], [6.297, 2.681, 11.592], [0.986, 2.712, 8.504], [5.941, 8.342, 9.003], [6.418, 5.698, 6.403], [5.719, 9.681, 8.074], [3.135, 10.526, 10.941], [0.018, 8.662, 12.806], [4.353, 1.982, 8.082], [0.433, 1.247, 6.02], [5.031, 0.62, 5.972], [8.786, 10.09, 6.41], [10.082, 9.901, 11.89], [5.02, 8.618, 10.292], [3.874, 8.532, 12.497], [1.553, 7.498, 8.914], [9.752, 8.802, 6.147], [9.444, 0.815, 5.558], [1.853, 4.984, 5.581], [2.644, 4.069, 11.288], [0.086, 5.158, 10.184], [5.355, 8.158, 13.048], [0.711, 0.553, 11.818], [2.497, 2.546, 11.886], [7.243, 10.484, 11.983], [5.109, 2.59, 10.493], [0.121, 3.906, 9.151], [8.699, 10.322, 8.025], [7.541, 8.213, 9.253], [6.36, 5.391, 10.621], [2.467, 2.691, 18.475], [0.365, 6.608, 9.525], [1.562, 1.678, 9.609], [2.088, 3.343, 7.515], [1.211, 4.843, 11.325], [8.385, 9.622, 9.452], [4.399, 3.184, 9.164], [7.616, 3.092, 10.732], [6.429, 1.307, 12.407], [5.295, 6.881, 6.546], [1.134, 5.893, 19.983], [6.778, 0.5, 24.798], [6.449, 9.25, 22.985], [6.36, 5.796, 20.638], [8.758, 9.001, 20.723], [2.067, 9.601, 18.796], [9.218, 0.504, 24.747], [3.921, 9.256, 22.789], [2.559, 3.896, 21.126], [1.858, 10.336, 16.553], [0.087, 4.0, 23.274], [1.526, 3.998, 24.8], [3.968, 7.504, 24.747], [7.923, 5.75, 24.374], [7.989, 7.034, 20.844], [6.777, 4.0, 24.802], [1.2, 2.25, 22.986], [6.454, 0.466, 19.28], [1.076, 7.954, 19.25], [5.347, 4.085, 21.157], [9.333, 1.939, 20.731], [4.826, 9.631, 19.096], [1.527, 0.499, 24.8], [1.777, 10.284, 14.663], [7.554, 0.414, 17.538], [-0.401, 3.884, 21.206], [6.45, 2.251, 22.986], [2.672, 5.749, 24.375], [2.673, 9.248, 24.374], [5.337, 4.001, 23.275], [0.858, 1.719, 16.836], [2.966, 5.776, 20.762], [8.645, 9.355, 17.291], [1.199, 9.25, 22.985], [6.266, 6.313, 18.724], [-0.707, 8.98, 18.956], [2.564, 7.881, 20.683], [5.191, 7.36, 21.032], [7.855, 0.389, 20.729], [3.873, 5.556, 19.05], [7.942, 4.602, 19.825], [5.131, 0.657, 21.1], [3.749, 2.42, 20.754], [0.086, 0.5, 23.274], [7.923, 2.25, 24.375], [9.218, 4.005, 24.744], [9.172, 2.257, 22.79], [-0.122, 7.691, 21.119], [6.778, 7.5, 24.799], [0.087, 7.5, 23.272], [7.923, 9.25, 24.374], [1.527, 7.498, 24.798], [9.171, 9.259, 22.788], [9.171, 5.758, 22.788], [-0.796, 5.725, 20.567], [7.509, 8.193, 16.104], [-0.137, 9.453, 16.239], [4.877, 5.406, 17.331], [1.2, 5.748, 22.985], [3.425, 9.72, 20.541], [5.337, 7.5, 23.274], [7.286, 8.993, 19.152], [5.336, 0.499, 23.273], [9.735, 5.515, 15.923], [6.45, 5.749, 22.988], [9.218, 7.505, 24.744], [2.528, 0.917, 20.766], [2.672, 2.249, 24.376], [3.922, 2.255, 22.791], [3.967, 4.004, 24.746], [3.968, 0.501, 24.746], [3.921, 5.758, 22.79], [3.803, 2.293, 17.602], [9.605, 5.98, 18.455], [7.683, 2.32, 19.285], [4.746, 1.989, 18.796], [2.269, 7.211, 16.237], [2.895, 8.594, 16.395], [1.392, 7.012, 17.496], [6.156, 6.068, 15.767], [-0.666, 5.032, 17.279], [3.536, 1.06, 16.801], [-0.192, 0.358, 21.19], [0.699, 8.833, 14.44], [3.309, 6.095, 16.198], [5.984, 3.872, 12.662], [5.425, 8.285, 14.693], [4.133, 3.513, 16.802], [0.695, 4.164, 17.558], [7.629, 3.69, 18.609], [6.346, 3.942, 17.917], [8.794, 3.801, 17.581], [5.705, 8.04, 18.928], [5.22, 7.867, 17.1], [6.118, 7.582, 15.884], [0.937, 2.674, 17.98], [1.418, 7.207, 14.96], [0.068, 2.281, 19.127]]}, "run_times": ["melt and quench of 2 cells with the learned potential PET-MAD, 64 runs (170 atoms): 2,056 to 5,456 s each on 4 vCPUs (AMD EPYC, Intel Xeon).", "r²SCAN relaxation, 127 runs (170 atoms): 117 to 1,226 s each on 16 vCPUs (AMD EPYC, Intel Xeon).", "HSE06 single point, 4 runs (170 atoms): 515 to 1,251 s each on 16 vCPUs (AMD EPYC, Intel Xeon)."]}